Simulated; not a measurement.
{"formula": "BaTi5O11", "space_group": "P2_1/c", "property": "point defect", "of": {"defect": "Ti vacancy", "site": ["Ti", "4e", 0.4906, 0.1743, 0.07]}, "method": {"name": "r²SCAN supercell at one k-point, searched from several starting structures in PBEsol, corrected for its size, and set against HSE06's band edges, with the energies of the states that are stable or nearly so from a larger supercell of 272 atoms", "program": "VASP 6.6.1, with our DFT code for the band edges and the permittivity, and pydefect 0.10.1 for the correction", "known_error": "This sort of defect wasn't checked systematically, but donors' levels deeper than 0.1 eV were 0.4 eV from measured ones on average, and anion vacancies' 0.6 eV; formation energies were 0.5 eV off for Schottky and Frenkel pairs, nearly all in halides, and a like calculation of neutral oxygen vacancies was 0.8 eV off; those tests had no larger supercell."}, "notes": ["At a charge of −2 or above, the vacancy's holes can bond the anions around it in many ways. So further starting structures brought those anions together, or moved one towards the empty site. The most promising new structures, if any, were also relaxed in r²SCAN, and count where it finds them clearly lower. A still lower one isn't ruled out.", "Only the nearest neighbours are listed, so longer bonds may be left out. An element's sites are numbered in the order in which the structure lists them. In such a compound of Ti, HSE06's gap may be too wide as well as too narrow, and the levels' depths err with it. The edges' error also passes into the formation energies of charged states, and of those with a shallow or localised carrier.", "The remaining notes are on the crystal's structure and ground state.", "In a wide-gap oxide of Ti, V, Nb, Ta, Mo or W, the gap in r²SCAN is typically 0 to 15% below the measured edge of absorption, by our tests."], "caution": "Some of these results are doubtful; see the notes after them.", "values": {"host_band_gap_eV": 4.29, "stable_charges": null, "transition_levels": [{"charges": "+2/0", "above_valence_band_eV": 1.0, "below_conduction_band_eV": 3.28}, {"charges": "0/-1", "above_valence_band_eV": 1.45, "below_conduction_band_eV": 2.84}, {"charges": "-1/-2", "above_valence_band_eV": null, "below_conduction_band_eV": null}, {"charges": "-2/-4", "above_valence_band_eV": null, "below_conduction_band_eV": null}], "formation_energy_with_fermi_level_at_valence_band_top_eV": {"+2": 3.42, "+1": 4.47, "0": 5.43, "-1": 6.88, "-2": null, "-3": 10.46, "-4": 11.9}, "formation_energy_with_fermi_level_in_mid_gap_eV": 3.33, "growth_for_these_energies": {"favours_the_defect": "most", "chemical_potentials_from_elements_at_0_K_eV": {"Ti": -7.78}, "in_equilibrium_with": ["O₂ gas at 1000 K and 1 bar", "solid TiO₂ from the Materials Project"]}, "opposite_growth": {"chemical_potentials_from_elements_at_0_K_eV": {"Ti": -2.45}, "in_equilibrium_with": ["solid TiO₂ from the Materials Project", "solid Ba₂Ti₉O₂₀ from the Materials Project", "solid Ba₃Ti₂₀O₄₀ from the Materials Project"], "adds_to_formation_energy_eV": 5.32}, "unpaired_electrons": {"+2": 0, "0": 0, "-1": 1, "-2": 0, "-4": 0}}, "structure": {"cell": {"a": 7.545, "b": 14.091, "c": 9.939, "beta": 130.28}, "sites": [["Ba", "4e", 0.0344, 0.0823, 0.2346], ["Ti", "4e", 0.0239, 0.661, 0.6559], ["Ti", "4e", 0.2395, 0.1758, 0.6894], ["Ti", "4e", 0.295, 0.6611, 0.0512], ["Ti", "4e", 0.4764, 0.5095, 0.7314], ["Ti", "4e", 0.4906, 0.1743, 0.07], ["O", "4e", 0.0195, 0.6037, 0.84], ["O", "4e", 0.0123, 0.7477, 0.0063], ["O", "4e", 0.2114, 0.5716, 0.6713], ["O", "4e", 0.2346, 0.2394, 0.8709], ["O", "4e", 0.2474, 0.0871, 0.0254], ["O", "4e", 0.2666, 0.7412, 0.8749], ["O", "4e", 0.2809, 0.0833, 0.5835], ["O", "4e", 0.2991, 0.5909, 0.2281], ["O", "4e", 0.4799, 0.2412, 0.2428], ["O", "4e", 0.4988, 0.0979, 0.9119], ["O", "4e", 0.5063, 0.5745, 0.1065]], "relaxed_in": "r²SCAN", "starting_structure": "a measured one from the Crystallography Open Database"}, "ground_state": {"method": "r²SCAN", "program": "our DFT code", "energy_above_hull_meV_per_atom": 1, "magnetic_order": "none"}, "notes_on_the_results": {"notes": ["Charges from +2 to −4 were calculated, in a supercell of 136 atoms whose images lie 9.9 Å apart. There, at one mean-value k-point, away from Γ, VASP relaxed 231 defect structures with PBEsol, and then, with r²SCAN, the best at each charge that the defect held. A relaxation stops, often at its first step in the second functional, once it is predicted to gain under 4 meV more in the first or 8 meV in the second, and that gain is counted. One that runs out of steps may have up to 50 meV left. The size correction (after Kumagai and Oba) uses a static permittivity of 41 to 60 by axis. Each of three sites of Ti had its own search through the charges. The numbers here are for the site Ti5, on which the defect costs least in r²SCAN, to within 0.1 eV, in mid-gap. Of the five sites that Ti has, only three were calculated.", "Aligned by the mean electrostatic potential, HSE06's valence-band top lies 0.66 eV below r²SCAN's, and its conduction-band bottom 0.51 eV above r²SCAN's, whose gap is 3.12 eV with the supercell's settings. Unless it is said below, a deep level stays put while those edges move, so its depth changes by that edge's shift.", "With r²SCAN, VASP also relaxed the states that are stable or nearly so in a larger supercell, of 272 atoms whose images lie 15.3 Å apart, and corrected them likewise. That changed their energies by −0.03 eV at +2, +0.02 eV at +1, −0.01 eV at 0, +0.04 eV at −1, +0.01 eV at −2, +0.03 eV at −3 and +0.13 eV at −4. The results include those changes, while the structures, the relaxation that follows a capture and any other state's energy are the first cell's. Counting from the valence-band top, the first cell alone gave (+2/0) at 0.99 eV; (0/−1) at 1.39 eV; (−1/−4) at 1.65 eV. Not all of that is settled. A still larger cell might move the formation energy by up to as much again, either way.", "The level (+2/0) takes more than one electron at once, but there the charge +1 lies 0.04 eV higher, so near that a negative U isn't shown.", "At a charge of −4, its 6 nearest O (at first 1.88 to 2.01 Å away) move about 0.15 Å outwards. At a charge of −1, with one unpaired electron and 91% of the atoms' spin on two O, its 6 nearest O (at first 1.88 to 2.01 Å away) move by up to 0.3 Å outwards and 0.3 Å inwards, and two O have formed a bond of 1.33 Å. At a charge of 0, one O atom nearby moves 1.6 Å, and then has 2 O at 1.45 Å. At a charge of +2, one O atom nearby moves 2.3 Å, and then has 1 O at 1.34 Å, while one other O atom moves 1.2 Å, and 4 atoms have between them formed 2 O–O bonds of 1.34 Å.", "At a charge of −2 it or the atoms near it can rearrange, but the best such structure that was found misses being stable by 0.24 eV where it comes nearest: its 6 nearest O (at first 1.88 to 2.01 Å away) move about 0.1 Å outwards, and two O have formed a bond of 1.47 Å.", "These energies put the crystal 1 meV per atom above its competing phases of other formulas, which is within the functional's error, so it is taken as level with them, which narrows the chemical potentials' range or fixes them.", "The following capture's numbers are only for information, and aren't settled, since the energy of one of its two charges isn't. At a charge of −1 the defect can capture an electron from the conduction-band bottom, which frees 2.37 eV. The atoms then move, by 9.2 amu^½ Å in mass-weighted distance, and give 1.39 eV to phonons, so the emission peaks at 0.98 eV. Of that relaxation, 0.28 eV is the correction for the cell's size, mostly for the ions' polarisation beyond it. The motion and its forces are only those within the cell. By the forces that set off that motion, the phonons' mean energy is 77 meV, and so the Huang–Rhys factor is 18. That makes the band 0.77 eV wide at half its height in the cold, and 0.81 eV at 300 K. The two states' parabolas cross 0.17 eV up, which is the classical barrier to capture without light. Any error in HSE06's gap passes into these energies. This capture is at the level (−1/−2), 1.92 eV above the valence-band top and 2.37 eV below the conduction-band bottom. That isn't among the levels above, since the state at a charge of −2 misses being stable by 0.24 eV where it comes nearest. In that state, its 6 nearest O (at first 1.88 to 2.01 Å away) move about 0.1 Å outwards, and two O have formed a bond of 1.47 Å.", "The levels on the other sites are only for information, and are from r²SCAN's energies in the first supercell, counted from HSE06's valence-band top. On Ti3 it costs 0.42 eV more in mid-gap, and has (+2/+1) at 0.64 eV; (+1/0) at 1.35 eV; (0/−1) at 1.35 eV; (−1/−4) at 1.93 eV, though that isn't settled. On Ti4 it costs 1.20 eV more in mid-gap, and has (+4/+3) at 0.83 eV; (+3/+1) at 1.14 eV; (+1/0) at 1.63 eV; (0/−4) at 1.98 eV. On Ti3 the levels aren't settled, since at a charge of 0 a run didn't finish or didn't settle. Another site is within 0.1 eV of the cheapest somewhere in the gap, and its donor, acceptor and deepest levels may differ from the reported site's by over 0.25 eV, so the real crystal may have both sites' levels. So a lower state on another site may have been missed.", "The closed shell at a charge of −2 came out unstable beside a stable open one, from whose structure it wasn't started. So a lower form or spin of it may have been missed, and its energy and levels aren't settled.", "These numbers aren't settled, and are only for information. The charges that came out stable are +2, 0, −1 and −4. With the Fermi level at the valence-band top, the formation energy came out at 8.79 eV at a charge of −2. Counted from the valence-band top, the runs put the level (−1/−4) at 1.67 eV.", "O₂ is taken as no richer than at 1000 K and 1 bar, and all else is at 0 K. With the Fermi level less than 1.31 eV below the conduction-band bottom its energy is below zero, so it would form until it had pushed the Fermi level back."]}, "run_times": {"this_property": ["Our DFT code, r²SCAN single point (68 atoms, 12 k-points): 27 s on 4 vCPUs (Intel Xeon 6975P-C).", "Our DFT code, HSE06 single point with band energies (68 atoms, 8 k-points, bands at 4 k-points): 9.8 min on 32 vCPUs (Intel Xeon).", "Our DFT code, r²SCAN single point with band energies (68 atoms, 24 k-points, bands at 4 k-points): 56 s on 4 vCPUs (AMD EPYC 9R45).", "Our DFT code, r²SCAN DFPT Γ-point phonons, permittivity and Born charges with their ground state (68 atoms, 12 k-points, further k-points of its own for the field's response): 8.8 min on 16 vCPUs (AMD EPYC).", "pydefect, finite-size charge corrections, 213 runs: 2 to 4 s each on 4 vCPUs, summing to 10 min.", "Its runs, timed or not, include those on the perfect crystal, and any on an element, but not those behind its hull of competing phases."]}}